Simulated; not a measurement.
{"formula": "AsTe3", "space_group": "Cmmm", "property": "orbital make-up of the electronic states", "method": {"name": "r²SCAN+rVV10, with Löwdin's projections of the states", "program": "our DFT code", "known_error": "In our tests on 61 crystals, our DFT code and VASP agreed within 0.05 eV on a centre and 1 point on a share nine times in ten, but another choice of orbitals often changes a share by 10 to 60% of itself, and typically moves a centre by 0.1 eV, or by 0.3 for an early metal's d and 0.7 for a metal's p."}, "notes": ["Our DFT code projects the states on free atoms' orbitals, made orthogonal by Löwdin's method, and our own script averages over energy, so counts and shares are approximate.", "A shell's centre is the mean energy of the middle 80% of its filled states, over all its element's atoms, and its marks are the means around their 10% and 90% points. Its count includes its share of the bonds, so a formally empty shell has one too.", "Energies are from the Fermi level, and states are counted down to −17 eV. A shell may have gaps between its marks, so its centre is a mean and needn't be a level. Weight in a distant band can pull a mark far out, and the centre too.", "Densities of states are of both spins, and are converged to about 5%, except beside narrow peaks and in dips. Those at the Fermi level are averaged over about 0.1 eV, so beside a steep edge they take in its tail.", "The rest of the states lies in shells that aren't named, such as most elements' outer s, or in no orbital, as between the atoms.", "These states are calculated without spin–orbit coupling, which would split Te 5p."], "structure": {"cell": {"a": 6.117, "b": 8.798, "c": 4.24}, "sites": [["As", "2a", 0, 0, 0], ["Te", "2b", 0.5, 0, 0], ["Te", "4j", 0, 0.2319, 0.5]], "relaxed_in": "r²SCAN+rVV10", "starting_structure": "a calculated one from the Alexandria database"}, "values": {"filled_shells": {"As 4s": {"electrons_per_atom": 1.9, "centre_eV": -10.74, "lower_mark_eV": -13.4, "upper_mark_eV": -4.7}, "As 4p": {"electrons_per_atom": 3.2, "centre_eV": -3.49, "lower_mark_eV": -8.3, "upper_mark_eV": -0.7}, "Te 5s": {"electrons_per_atom": 1.9, "centre_eV": -11.68, "lower_mark_eV": -13.6, "upper_mark_eV": -6.5}, "Te 5p": {"electrons_per_atom": 4.0, "centre_eV": -3.51, "lower_mark_eV": -7.4, "upper_mark_eV": -0.9}}, "states_at_the_fermi_level_per_eV_per_atom": 0.53, "mean_states_per_eV_per_atom_in_ranges_from_the_fermi_level": {"−1.5 to 0 eV": 0.51, "−0.3 to 0 eV": 0.53, "0 to 0.3 eV": 0.55, "0 to 1.5 eV": 0.52}, "shares_at_the_fermi_level_percent": {"Te 5p": 68, "As 4p": 22, "Te 5s": 5, "As 4s": 2, "the rest": 3}, "states_at_the_fermi_level_per_eV_per_atom_of_its_element": {"As 4s": 0.039, "As 4p": 0.47, "Te 5s": 0.034, "Te 5p": 0.48}}, "ground_state": {"method": "r²SCAN+rVV10", "program": "our DFT code", "energy_above_hull_meV_per_atom": 112, "magnetic_order": "none"}, "notes_on_the_results": {"notes": ["Within 1.5 eV of the Fermi level the density of states, per eV and atom and averaged over about 0.1 eV, is highest (0.60) at +0.45 eV. Within 1.5 eV of the Fermi level it is lowest (0.43) at +1.45 eV."]}, "run_times": {"this_property": ["Our DFT code, r²SCAN+rVV10 single point with density of states (4 atoms, 441 k-points, 2,704-point k-mesh for the density of states): 12 s on 16 vCPUs (AMD EPYC)."]}}